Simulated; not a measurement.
{"fragment": "HI", "formula": "HI", "covered_by": "F*, 12 in the cell, or 10.7 a nm²", "face": "Mo(110)", "about": "Part of a network of reactions for the thermal atomic layer deposition of Mo on itself. The slab was cut from the crystal at rev-vdW-DF2's lattice (a = 3.149 Å), and is 6.7 Å thick, with its lowest 50% of atoms held. In rev-vdW-DF2's tests of this slab with Cl, CO and an adatom, a finer k-mesh than the energies' moved an energy of adsorption by up to 0.03 eV (1.5%), a wider cell (where the site was the same) by 0.02 eV (0.8%), and more held layers by 0.02 eV (0.9%), where the percentages are of those energies' mean size. ", "method": "Plane-wave PAW DFT in our DFT code. rev-vdW-DF2 made the structures and vibrations, from starts that learned potentials proposed, and r²SCAN+rVV10, optB88-vdW and RPBE are single points on those structures. optB88-vdW is close kin to rev-vdW-DF2, so their agreement shows little. RPBE has no dispersion, so it binds large fragments too weakly, to the slab and to each other. A star marks what is adsorbed. Energies are electronic, with no zero-point energy unless they say so. PET-MAD ran with D3 dispersion. The slab is Mo64, with its lowest 32 atoms held, in a cell of 1.12 nm² by 22.5 Å, with a dipole correction. Its k-mesh is 2×2 shifted for structures and 3×3 for energies, which are extrapolated from a Gaussian smearing of 0.2 eV. Each energy had a search for lower electronic states. rev-vdW-DF2's also tested for a magnet, and the other methods have spin only where it found one. In a bond or a structure the slab's atoms are marked (s) and the layer's (l), and z is from the slab's highest atom under the layer alone. Atoms count as bonded within 1.22 times the sum of their covalent radii plus 0.1 Å, and hollows of different stacking aren't told apart. Wavenumbers are with the slab held still, so by the reduced mass the stretch of a bond to one of its atoms is too low, by up to about half where that atom is much the lighter. The layer is held still too, so the stretch of a heavy atom's bond to one of its light atoms can be several times too low. The layer's copies are spectators, and whatever the equation names is added to them. Every structure has that same count, which stay whole on the slab but are arranged anew, and its energy is taken against the layer alone, as its own search arranged it, which needn't be the lowest way. What is added can squeeze the spectators into the rest of a small cell, which can cost more than on a wide face at this coverage. Only a metal atom that is added, bare or in a complex, may bond to spectators, and not if one of its ligands is their like. Any other bond to one counts as another species, and so as another step. Whether such a layer would form, or last at a process's temperature, isn't tested here.", "the_layer_alone_in_rev-vdW-DF2": {"copies_by_their_bonds": {"F to 3 Mo": 8, "F to 2 Mo": 4}}, "known_errors": ["Against 9 binding energies of H, O and small molecules on Ru, Rh and Ir, derived from measurements, the mean absolute error was 0.33 eV (29% of the mean size) in rev-vdW-DF2, 0.49 (43%) in r²SCAN+rVV10, 0.33 (29%) in optB88-vdW and 0.29 (25%) in RPBE. In rev-vdW-DF2, all of them were too strong. RPBE's error is mostly that of NH₃ and two alkanes, which it binds too weakly or not at all. In rev-vdW-DF2, 7 differences between them of over 0.2 eV (0.61 on average) were 25% off, and 100% had the right sign. So rev-vdW-DF2 missed our pass mark (0.2 eV and 25%, with differences under 50% off and 85% right in sign). Trends between faces are barely tested. No measured case had a halogen, a precursor or a large ligand, or was on Mo or a compound.", "That check is of clean faces. Among spectators only two values were checked, water's binding among O on Ru and CO's barrier to burning among O on Rh (with 0.44 of a layer, against the measured 0.5), and the mean absolute error was 0.18 eV (20% of the mean size) in rev-vdW-DF2, 0.33 (37%) in r²SCAN+rVV10, 0.18 (21%) in optB88-vdW and 0.27 (30%) in RPBE. These are too few for a pass.", "A lower arrangement may exist. A fragment that is no step's reactant has seldom had such a start.", "Of 161 random states and tops on covered faces, a search twice as long from another seed found one lower by over 0.1 eV for 29 (18%), by 1.12 eV at most, and only a higher one for 25. It found one for 1 of the 2 that had none.", "In 14 random cases with no spin in the narrower cells, VASP's r²SCAN+rVV10 gave the saddles' heights over their two ends within 0.008 eV of this program's on average (1.0% of their mean size), and 0.04 eV at worst."], "search": "The learned potential PET-MAD relaxed 72 starts, and then 32 changes to the lowest. Some were set aside, as it broke up (18 starts); it bonded to a spectator (5 starts). Another learned potential relaxed the lowest again. DFT relaxed 5 of the proposed structures.", "reaction": "HI(g) → HI*", "its_energy_eV": {"covered": {"rev-vdW-DF2": -0.58, "r²SCAN+rVV10": -0.66, "optB88-vdW": -0.62, "RPBE": 0.1, "range": "0.76 eV, 155% of their mean size (0.08 eV without RPBE)", "signs": "differ, but only by RPBE's"}, "clean": {"rev-vdW-DF2": -0.91, "r²SCAN+rVV10": -1.01, "optB88-vdW": -0.89, "RPBE": -0.32}}, "rise_from_the_clean_face_eV": {"rev-vdW-DF2": 0.33, "r²SCAN+rVV10": 0.34, "optB88-vdW": 0.26, "RPBE": 0.42, "range": "0.16 eV, 47% of their mean size (0.08 eV without RPBE)", "signs": "agree"}, "in_rev-vdW-DF2": {"bonded": "I to 1 Mo", "bonded_on_the_clean_face": "I to 2 Mo", "bonds_to_the_slab_Å": {"I1–Mo(s)": [2.98]}, "own_bonds_Å": {"I1–H2": 1.64}, "bader_charge_e": 0.19, "bader_charges_e": {"I1": 0.22, "H2": -0.02}, "work_function_eV": {"the_layer_alone": 5.59, "with_it": 4.98}, "wavenumbers_cm-1": "39 54 73 222 457 2131", "to_the_nearest_spectators_Å": ["I1–F(l) 2.92", "I1–F(l) 3.16", "I1–F(l) 3.47"], "structure_Å": "I1 0.00 0.00 2.80; H2 1.41 0.79 3.11; Mo(s) -0.22 0.33 -0.15; F(l) -2.58 -0.76 1.66; F(l) 0.06 2.94 1.66; F(l) -0.94 -3.04 1.40"}, "doubts": ["Some of these results are doubtful; see the notes after them."], "notes_on_the_results": {"doubts": ["In rev-vdW-DF2 2 of 5 starts of HI* didn't stay as they were. The lowest of those became H* + I*, 1.12 eV below the given state, which may be short-lived.", "In rev-vdW-DF2 1 of 5 starts of HI* on the clean face didn't stay as they were. The lowest of those became H* + I*, 2.49 eV below the given state, which may be short-lived."]}, "run_times": ["a search for a fragment's layers with the learned potential PET-MAD (90 atoms): 5,253 s on 16 vCPUs (AMD EPYC).", "anneals by molecular dynamics, and relaxations with a learned potential, and not DFT (76 atoms): 202 s on one shared H100.", "relaxations with a learned potential, and not DFT, 2 runs (76 to 78 atoms): 2 to 3 s each on one shared H100.", "rev-vdW-DF2 relaxation of a slab in our DFT code, 10 runs (76 to 78 atoms): 44 to 241 s each on 16 vCPUs (AMD EPYC, Intel Xeon).", "rev-vdW-DF2 single point on a slab in our DFT code, with a search for lower electronic states, 3 runs (76 to 78 atoms): 23 to 619 s each on 16 vCPUs (AMD EPYC, Intel Xeon).", "a search for a fragment's poses with the learned potential PET-MAD (66 atoms): 102 s on 16 vCPUs (AMD EPYC).", "a search for a fragment's poses among spectators with the learned potential PET-MAD (78 atoms): 605 s on 16 vCPUs (Intel Xeon).", "r²SCAN+rVV10 single point on a slab in our DFT code, with a search for lower electronic states, 2 runs (76 to 78 atoms): 121 to 183 s each on 16 vCPUs (AMD EPYC, Intel Xeon).", "optB88-vdW single point on a slab in our DFT code, with a search for lower electronic states, 2 runs (76 to 78 atoms): 45 to 200 s each on 16 vCPUs (AMD EPYC, Intel Xeon).", "RPBE single point on a slab in our DFT code, with a search for lower electronic states, 2 runs (76 to 78 atoms): 31 to 74 s each on 16 vCPUs (AMD EPYC).", "rev-vdW-DF2 force constants of an adsorbate by finite differences in our DFT code (78 atoms): 640 s on 16 vCPUs (Intel Xeon)."]}